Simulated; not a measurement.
{"material": "amorphous Ge₁₅In₁₃Se₇₂", "nominal_atomic_percent": {"Ge": 15.0, "In": 13.0, "Se": 72.0}, "how_its_cells_were_made": "A learned potential (a NEP) cooled 6 melts of about 100 atoms (starting temperature 1200 K) at 0.7 K/ps, under 0.3 GPa, and another, PET-MAD, annealed them. VASP, in r²SCAN+rVV10 without spin, then relaxed each glass's atoms and volume at 0 K. The melts were cooled under a load, which was chosen to bring six trial glasses near their measured densities. So fast a quench leaves more disorder than a real glass has, and the composition may really crystallise or unmix.", "cell": "Number 1 of 6. One cell's values scatter about the glass's.", "atoms_in_the_cell": {"Ge": 15, "In": 12, "Se": 70}, "structure": {"method": "A learned potential's quench, last relaxed in r²SCAN+rVV10 by our DFT code.", "cubic_cell_side_angstrom": 14.318, "positions_angstrom": {"Ge": [[4.37, 9.29, 13.39], [12.86, 12.67, 10.28], [12.36, 10.94, 13.3], [2.59, 9.78, 10.36], [9.31, 7.46, 8.63], [9.79, 10.79, 7.86], [9.59, 6.11, 2.17], [6.66, 3.97, 1.09], [4.49, 11.2, 8.35], [2.19, 6.35, 9.55], [0.36, 5.56, 12.83], [0.31, 2.94, 2.63], [2.42, 3.44, 7.73], [13.18, 10.87, 1.96], [6.38, 7.68, 1.26]], "In": [[10.05, 5.36, 5.86], [11.9, 3.95, 0.24], [6.84, 0.51, 3.39], [8.37, 2.06, 12.45], [6.83, 12.4, 6.27], [8.14, 12.71, 1.23], [3.81, 0.57, 6.0], [11.81, 5.36, 10.36], [9.53, 2.88, 8.74], [12.06, 1.25, 11.51], [5.24, 0.15, 0.24], [10.25, 12.68, 4.52]], "Se": [[4.45, 6.18, 8.79], [6.64, 3.85, 13.1], [13.28, 10.51, 11.19], [9.33, 0.23, 2.69], [12.11, 10.22, 7.77], [4.48, 3.78, 8.82], [10.0, 2.64, 6.13], [11.19, 6.47, 3.88], [5.7, 12.76, 2.23], [10.66, 6.23, 0.07], [5.15, 5.7, 1.64], [7.54, 5.05, 6.51], [1.44, 1.49, 8.55], [8.64, 3.91, 2.42], [5.93, 11.06, 12.92], [2.15, 9.67, 12.71], [2.63, 0.01, 2.52], [3.59, 0.48, 8.59], [13.92, 3.35, 13.02], [2.49, 5.5, 11.75], [12.78, 9.1, 0.38], [3.16, 7.12, 5.87], [8.64, 10.64, 9.98], [1.13, 8.4, 9.14], [1.58, 7.37, 4.14], [1.84, 4.54, 1.67], [6.25, 12.69, 8.86], [4.54, 12.54, 11.76], [4.49, 9.11, 1.46], [8.25, 5.31, 9.41], [8.08, 11.14, 4.38], [11.63, 10.54, 3.69], [13.19, 12.28, 7.92], [8.21, 7.99, 2.73], [3.18, 13.76, 13.25], [12.4, 0.01, 4.64], [2.36, 13.31, 4.61], [12.07, 2.94, 9.45], [11.44, 6.55, 7.92], [7.83, 1.52, 9.98], [13.17, 7.0, 11.76], [9.42, 10.53, 0.78], [1.1, 10.81, 2.76], [5.31, 2.21, 2.0], [6.44, 0.76, 5.89], [14.27, 14.23, 11.32], [4.8, 9.22, 9.67], [0.65, 2.62, 4.99], [0.84, 5.16, 8.0], [9.53, 13.02, 7.13], [7.48, 14.02, 13.31], [9.72, 8.65, 10.66], [13.09, 12.7, 0.42], [8.63, 8.9, 6.82], [9.44, 5.38, 11.49], [10.69, 13.52, 10.56], [7.32, 7.81, 13.42], [0.58, 6.31, 0.81], [10.0, 11.4, 12.99], [5.24, 7.26, 12.47], [5.31, 7.68, 5.07], [0.64, 0.81, 1.61], [2.37, 11.88, 9.27], [12.33, 3.23, 2.67], [2.95, 3.12, 5.33], [12.07, 1.32, 6.48], [10.66, 1.77, 13.65], [6.22, 5.55, 4.59], [4.5, 11.04, 6.04], [0.65, 9.47, 4.62]]}}, "density": {"method": "The volume that VASP's r²SCAN+rVV10 gave after the learned potential's quench.", "known_error": "It was about 4% under the measured density in 32 chalcogenide glasses and films.", "g_per_cm3": 4.52}, "thermal_conductivity": {"method": "Calculated by the harmonic theory of Allen and Feldman, in r²SCAN+rVV10 without spin, by our plane-wave PAW DFT code. That relaxed the cell's atoms again at its volume, to 0.003 eV/Å, and found its force constants by perturbation theory, at 300 eV and Γ. They were interpolated to 4×4×4 wavevectors. The long-ranged forces of the Born charges are left out in this cell, where the filled and empty levels at that k-point, which may be a defect's, lie within 0.5 eV, and the levels there are smeared by 0.05 eV. A mode's diffusivity sums its couplings to the others by the heat flux, and we gave that sum's delta function a Gaussian's standard deviation of 0.39 meV, which is four spacings of the lower half of the modes. The modes have Bose–Einstein statistics, and the structure is frozen at every temperature. Anharmonicity, the long free paths of sound waves, any electrons' heat and a film's interfaces are left out.", "known_error": "It usually reads low, and it failed its check on changes. For about 35 chalcogenide glasses and films at room temperature, it gave a median of about 0.75 of the measured value, and 0.6 to 1.15 for eight in ten. Most bulk selenides read about 0.7, as did Ge₂Sb₂Te₅, the best-measured film, while one laboratory's films and two Te-rich glasses mostly read high. It followed the changes among bulk Ge–Ga–Se glasses, but among like tellurides it did worse than assuming none. Other temperatures are unchecked, and many such glasses soften or crystallise below 600 K.", "at_300_k_w_per_m_k": 0.142, "along_x_y_and_z_at_300_k_w_per_m_k": [0.114, 0.155, 0.157], "by_temperature_w_per_m_k": {"100 K": 0.131, "150 K": 0.137, "200 K": 0.14, "250 K": 0.141, "300 K": 0.142, "400 K": 0.143, "500 K": 0.143, "600 K": 0.143}}, "run_times": ["r²SCAN+rVV10 relaxation, perturbation theory and Allen–Feldman sums in our DFT code (97 atoms): 1,019 s on 16 vCPUs (AMD EPYC)."]}